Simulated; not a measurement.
{"formula": "FeSbO2", "space_group": "R-3m", "property": "Bader charges", "method": {"name": "r²SCAN+U (U = 2.5 eV on Fe), with Bader's analysis of the density", "program": "our DFT code", "known_error": "In our tests on over 100 crystals, our DFT code's and VASP's mean charges of an element differed by 0.01 e in the median, and by about 0.3 e at most, in perchlorates, where our DFT code's match a calculation with all the electrons."}, "notes": ["A Bader charge is not an oxidation state: in a salt it's usually smaller, and in an alloy it also counts how the atoms share the space.", "Our own script averages the atoms' charges, and gives any maximum of the density on a bond between two like atoms of a non-metal or metalloid to those atoms.", "Electrons between the atoms, as in an electride, count as an atom's unless the density has a maximum there.", "The values leave out spin–orbit coupling.", "The remaining notes are on the crystal's structure and ground state.", "A non-collinear magnetic order, of which none was calculated, may be lower.", "r²SCAN+U can choose the wrong magnetic order, or give one to a crystal that really has none."], "caution": "The crystal's structure or ground state is in some doubt; see the notes after the results.", "structure": {"cell": {"a": 3.149, "c": 19.231}, "sites": [["Fe", "3a", 0, 0, 0], ["Sb", "3b", 0, 0, 0.5], ["O", "6c", 0, 0, 0.3866]], "relaxed_in": "r²SCAN+U (U = 2.5 eV on Fe)", "starting_structure": "a calculated one from the Alexandria database"}, "values": {"mean_charges_e": {"Fe": 1.78, "Sb": 0.85, "O": -1.31}, "mean_basin_volumes_Å3": {"Fe": 8.4, "Sb": 21.2, "O": 12.7}}, "ground_state": {"method": "r²SCAN+U", "program": "our DFT code", "energy_above_hull_meV_per_atom": 191, "magnetic_order": "antiferromagnetic"}, "notes_on_the_results": {"notes": ["The remaining notes are on the crystal's structure and ground state.", "The crystal comes out as a metal with its U, which suits insulators: a U favours moments, and an order of charges or orbitals that would open a gap can be missed."]}, "run_times": {"this_property": ["Our DFT code, r²SCAN+U single point with Bader charges (8 atoms, 2,592 k-points, spin-polarised): 35 s on 16 vCPUs (AMD EPYC)."]}}